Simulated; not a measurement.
{"formula": "Cs3RbMn2Cl8", "space_group": "P-3m1", "property": "relaxed structure and formation energy", "method": {"name": "r²SCAN+U+rVV10 (U = 1.7 eV on Mn)", "program": "dft", "known_error": "On oxides and halides with a U in our tests, it missed measured formation enthalpies by 0.03 eV per atom and volumes by 2% on average. Its competing phases and elements may have used any of our builds. Put on one zero, their energies agreed within 0.13 meV per atom in nine of ten, but about one magnetic run in fifty ended in another state."}, "notes": ["A learned potential took the relaxation's first steps, and DFT finished it. No distortion of lower symmetry was looked for, except any that an order of spins or orbitals brings, so the crystal may be unstable against one.", "The hull is built from a list of measured and predicted phases of these elements, in the same method. Most of those were relaxed by a learned potential and then loosely by DFT, which in a few left the potential's cell as it was.", "The energies of the metals with a U, and of O₂, F₂ and Cl₂, each have a shift that is fitted to measured formation enthalpies.", "A label such as Cs1 counts that element's sites, in the structure's order.", "The formation energy is relative to bcc Cs, bcc Rb, Mn's fitted energy and Cl₂'s fitted energy.", "Our list of phases has no other structure of this formula, so none was compared.", "In our tests on five chlorides and bromides, the gap in r²SCAN with a U was up to 1.5 eV too narrow.", "r²SCAN+U+rVV10 can choose the wrong magnetic order, or give one to a crystal that really has none."], "caution": "Some of these results are doubtful; see the notes after them.", "structure": {"cell": {"a": 7.574, "c": 9.84}, "sites": [["Cs", "1a", 0, 0, 0], ["Cs", "2d", "1/3", "2/3", 0.3829], ["Rb", "1b", 0, 0, 0.5], ["Mn", "2d", "1/3", "2/3", 0.8165], ["Cl", "2d", "1/3", "2/3", 0.0508], ["Cl", "6i", 0.1723, 0.8277, 0.7076]], "relaxed_in": "r²SCAN+U+rVV10 (U = 1.7 eV on Mn)", "before_relaxation": {"source": "a calculated one from the Alexandria database", "space_group": "P-3m1", "cell": {"a": 7.939, "c": 9.9}, "sites": [["Cs", "1a", 0, 0, 0], ["Cs", "2d", "1/3", "2/3", 0.3686], ["Rb", "1b", 0, 0, 0.5], ["Mn", "2d", "1/3", "2/3", 0.8016], ["Cl", "2d", "1/3", "2/3", 0.0336], ["Cl", "6i", 0.1771, 0.8229, 0.7008]]}}, "values": {"formation_energy_eV_per_atom": -1.979, "energy_above_hull_meV_per_atom": 82, "band_gap_eV": 4.56, "gap_is_direct": true, "least_direct_gap_eV": 4.56, "density_g_per_cm3": 2.98, "volume_Å3_per_atom": 34.92, "magnetic_order": "antiferromagnetic", "kind_of_order_is_decided_in_this_method": false, "net_moment_μB_per_formula_unit": 0.0, "dimensions_of_bonding": 3, "is_polar": false, "nearest_neighbours_Å": {"Mn–Cl": 2.31, "Rb–Cl": 3.05, "Cs–Cl": 3.27}, "neighbours": {"Cs1": "6 Cl at 3.66 Å", "Cs2": "10 Cl (1 at 3.27, 3 at 3.83 and 6 at 3.89 Å)", "Rb": "6 Cl at 3.05 Å [RbCl₆ octahedron, angles 80 to 100°]", "Mn": "4 Cl (1 at 2.31 and 3 at 2.37 Å) [MnCl₄ tetrahedron, angles 101 to 117°]", "Cl1": "1 Mn at 2.31 Å and 1 Cs at 3.27 Å", "Cl2": "1 Mn at 2.37 Å, 1 Rb at 3.05 Å and 4 Cs (1 at 3.66, 1 at 3.83 and 2 at 3.89 Å)"}, "lowest_mixture_of_other_formulas": [{"formula": "Cs2MnCl4", "space_group": "I4/mmm", "share_of_atoms": 0.5, "formation_energy_eV_per_atom": -2.071, "structure_is_from": "the Materials Project"}, {"formula": "CsMnCl3", "space_group": "R-3m", "share_of_atoms": 0.357, "formation_energy_eV_per_atom": -1.982}, {"formula": "RbCl", "space_group": "Pm-3m", "share_of_atoms": 0.143, "formation_energy_eV_per_atom": -2.226, "structure_is_from": "the Materials Project"}], "energy_above_that_mixture_meV_per_atom": 82}, "notes_on_the_results": {"notes": ["The lowest orders that were compared lie within 1 meV per magnetic atom of each other, so in this method the crystal would order only below about 10 K, if at all, unless other pairs of spins couple more strongly.", "The RbCl in the mixture lies 5 meV per atom below its usual form, which is in space group Fm-3m (COD 9009736).", "The magnetic order is undecided, since the lowest states are too close to rank with confidence.", "The gap depends on the order: in r²SCAN+U+rVV10 and on the same k-points, another state, with a net moment of 10.0 μB per formula unit, has a gap that is 0.06 eV narrower.", "Occupations of the d shells' natural orbitals, out of 1 for each spin, with U = 1.7 eV on Mn: Mn, majority 1.00 × 2, 0.99 × 3 and minority 0.08 × 2, 0.07, 0.03 × 2.", "The band gap is direct, at Γ. The valence bands are as high at A, to within 0.01 eV."]}, "run_times": {"relaxation_and_ground_state": ["The learned potential PET-OMat, first guess at the structure, which DFT may not use (14 atoms): 11 s on 4 vCPUs (AMD EPYC).", "r²SCAN+U+rVV10 single point, 7 runs (spin-polarised): from 16 s (14 atoms, 18 k-points, light settings) to 33 s (14 atoms, 48 k-points, light settings) on 4 vCPUs (Intel Xeon), summing to 3.0 min.", "r²SCAN+U+rVV10 single point, 6 runs (spin-polarised): from 8 s (28 atoms, 24 k-points, light settings) to 15 s (14 atoms, 100 k-points) on 16 vCPUs, summing to 69 s.", "r²SCAN+U+rVV10 relaxation (14 atoms, 18 k-points, spin-polarised, 8 steps): 26 s on 16 vCPUs (Intel Xeon).", "r²SCAN+U+rVV10 single point with band energies, 2 runs (14 atoms, 100 k-points, spin-polarised): 11 s (bands at 24 k-points) and 26 s (bands at 6 k-points) on 16 vCPUs.", "Together these used 48 vCPU-minutes."]}}